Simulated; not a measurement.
{"formula": "BaSrAs2", "space_group": "P-62m", "property": "electric field gradients and quadrupole couplings", "method": {"name": "r²SCAN+rVV10", "program": "dft", "known_error": "In our tests on 74 crystals, 83 quadrupole couplings of various elements lay typically 10% from the measured ones, and within 25% four times in five, though small ones can be far off."}, "notes": ["The gradients are for atoms at rest. Vzz is the tensor's principal value of largest size. A coupling is the size of eQVzz/h, for the isotope's tabulated quadrupole moment Q (Stone, IAEA, INDC(NDS)-0833, 2021). A site's number counts its element's sites in the structure's order."], "caution": "The crystal's structure or ground state is in some doubt; see the notes after the results.", "structure": {"cell": {"a": 8.446, "c": 6.439}, "sites": [["Ba", "3f", 0.3595, 0, 0], ["Sr", "3g", 0.6901, 0, 0.5], ["As", "2e", 0, 0, 0.1976], ["As", "4h", "1/3", "2/3", 0.3052]], "relaxed_in": "r²SCAN+rVV10", "starting_structure": "a calculated one from the Open Quantum Materials Database"}, "values": {"sites": {"Ba": {"Vzz_1e21_V_per_m2": -4.64, "asymmetry": 0.15, "isotope": "137Ba", "quadrupole_coupling_size_MHz": 26.5, "highest_NQR_line_MHz": 13.3}, "Sr": {"Vzz_1e21_V_per_m2": -1.97, "asymmetry": 0.48, "isotope": "87Sr", "quadrupole_coupling_size_MHz": 14.5, "highest_NQR_line_MHz": 2.37}, "As1": {"Vzz_1e21_V_per_m2": 31.9, "asymmetry": 0.0, "Vzz_axis": "along c (towards a neighbouring As)", "isotope": "75As", "quadrupole_coupling_size_MHz": 240, "highest_NQR_line_MHz": 120}, "As2": {"Vzz_1e21_V_per_m2": 30.5, "asymmetry": 0.0, "Vzz_axis": "along c (towards a neighbouring As)", "isotope": "75As", "quadrupole_coupling_size_MHz": 229, "highest_NQR_line_MHz": 115}}}, "ground_state": {"method": "r²SCAN+rVV10", "program": "dft", "energy_above_hull_meV_per_atom": 3, "magnetic_order": "none"}, "notes_on_the_results": {"notes": ["By Löwdin's projections, As1's p orbital along the axis of Vzz holds 0.94 electrons, and the two across it 1.45 each on average; As2's p orbital along the axis of Vzz holds 0.94 electrons, and the two across it 1.45 each on average. These counts move charge from anions to cations, so they compare only between sites with like neighbours, and to about 0.03 electron. In our tests such counts followed large changes of a gradient, but not always those of about 10%.", "The remaining notes are on the crystal's structure and ground state.", "At its size, the gap in r²SCAN+rVV10 is typically 20 to 40% too narrow, by our tests, and can be under half the real one."]}, "run_times": {"this_property": ["r²SCAN+rVV10 single point with electric field gradients (12 atoms, 150 k-points): 29 s on 4 vCPUs (AMD EPYC).", "r²SCAN+rVV10 single point (12 atoms, 150 k-points): 37 s on 4 vCPUs (AMD EPYC).", "Together these used 4.4 vCPU-minutes."]}}